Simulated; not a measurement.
{"formula": "ZnSiO3", "space_group": "C2/c", "property": "point defect", "of": {"defect": "O vacancy", "site": ["O", "8f", 0.1231, 0.0865, 0.644]}, "method": {"name": "r²SCAN supercell at one k-point, searched from several starting structures in PBEsol, corrected for its size, and set against HSE06's band edges", "program": "VASP 6.6.1, with our DFT code for the band edges and the permittivity, and pydefect 0.10.1 for the correction", "known_error": "Seven anion vacancies' levels were 0.6 eV from measured ones on average; formation energies were 0.5 eV off for Schottky and Frenkel pairs, nearly all in halides, and a like calculation of neutral oxygen vacancies was 0.8 eV off."}, "notes": ["The remaining notes are on the crystal's structure and ground state.", "The measured crystal that matches it was made under high pressure, and may be only metastable at normal pressure.", "The gap in r²SCAN is typically 20 to 30% too narrow, by our tests."], "caution": "Some of these results are doubtful; see the notes after them.", "structure": {"cell": {"a": 9.8, "b": 9.204, "c": 5.294, "beta": 111.72}, "sites": [["Zn", "4e", 0, 0.109, 0.25], ["Zn", "4e", 0, 0.766, 0.25], ["Si", "8f", 0.1976, 0.4154, 0.2334], ["O", "8f", 0.1207, 0.2606, 0.1253], ["O", "8f", 0.1231, 0.0865, 0.644], ["O", "8f", 0.1448, 0.4735, 0.4737]], "relaxed_in": "r²SCAN", "starting_structure": "a measured one from the Crystallography Open Database"}, "values": {"host_band_gap_eV": 5.54, "stable_charges": [2, 0], "further_charges_may_be_stable": true, "transition_levels": [{"charges": "+2/0", "above_valence_band_eV": 3.13, "below_conduction_band_eV": 2.41}], "formation_energy_with_fermi_level_at_valence_band_top_eV": {"+2": -4.35, "+1": -0.53, "0": 1.92}, "formation_energy_with_fermi_level_in_mid_gap_eV": 1.19, "growth_for_these_energies": {"favours_the_defect": "most", "chemical_potentials_from_elements_at_0_K_eV": {"O": -3.39}, "in_equilibrium_with": ["the phases into which the crystal would decompose, in its place", "elemental Zn", "solid SiO₂ from the Materials Project"]}, "opposite_growth": {"chemical_potentials_from_elements_at_0_K_eV": {"O": -1.1}, "in_equilibrium_with": ["the phases into which the crystal would decompose, in its place", "O₂ gas at 1000 K and 1 bar"], "adds_to_formation_energy_eV": 2.29}}, "ground_state": {"method": "r²SCAN", "program": "our DFT code", "energy_above_hull_meV_per_atom": 28, "magnetic_order": "none"}, "notes_on_the_results": {"notes": ["From another starting structure this defect rearranged the whole cell, so a lower form exists, its energies are upper limits, and its levels may be wrong.", "Charges from +2 to 0 were calculated, in a supercell of 80 atoms whose images lie 9.8 Å apart. There, at one mean-value k-point, away from Γ, VASP relaxed ten defect structures with PBEsol, and then, with r²SCAN, the best at each charge that the defect held. A relaxation stops, often at its first step in the second functional, once it is predicted to gain under 4 meV more in the first or 8 meV in the second, and that gain is counted. One that runs out of steps may have up to 50 meV left. The size correction (after Kumagai and Oba) uses a static permittivity of 6.1 to 9.9 by axis. Of two sites it is on the one that is lowest at a charge of +2, by 0.07 eV in PBEsol. Its other charges were started only there, and on another site its levels may differ.", "Aligned by the mean electrostatic potential, HSE06's valence-band top lies 0.98 eV below r²SCAN's, and its conduction-band bottom 0.37 eV above r²SCAN's, whose gap is 4.19 eV with the supercell's settings. Unless it is said below, a deep level stays put while those edges move, so its depth changes by that edge's shift.", "The level (+2/0) takes more than one electron at once (negative U), and there the charge +1 lies 0.69 eV higher.", "At a charge of +2, one Si atom nearby moves 1.1 Å away from the site, and then has 4 O at 1.58 to 1.80 Å. At a charge of 0, its nearest Si (at first 1.63 Å away) moves about 0.15 Å inwards.", "These energies put the crystal 28 meV per atom above its competing phases of other formulas, which is within the functional's error, so it is taken as level with them, which narrows the chemical potentials' range or fixes them.", "It didn't settle on every site, so a lower one may have been missed. No run was made at a negative charge, since the search stops where PBEsol shows no level of the defect's own for more electrons, so such a state isn't ruled out.", "O₂ is taken as no richer than at 1000 K and 1 bar, and all else is at 0 K. With the Fermi level less than 2.18 eV above the valence-band top its energy is below zero, so it would form until it had pushed the Fermi level back.", "Only the nearest neighbours are listed, so longer bonds may be left out. HSE06 often makes so wide a gap too narrow, by a few tenths of an eV or, in the widest, by over 2 eV, so levels may lie further from one edge or both than is given, and one just inside the true gap may be missed. The edges' error also passes into the formation energies of charged states, and of those with a shallow or localised carrier."]}, "run_times": {"this_property": ["Our DFT code, r²SCAN single point (20 atoms, 45 k-points): 14 s on 4 vCPUs (Intel Xeon Platinum 8259CL).", "Our DFT code, HSE06 single point with band energies (20 atoms, 24 k-points, bands at 1 k-point): 40 s on 16 vCPUs (AMD EPYC).", "Our DFT code, r²SCAN single point with band energies (20 atoms, 90 k-points, bands at 4 k-points): 15 s on 4 vCPUs (AMD EPYC).", "Our DFT code, r²SCAN DFPT Γ-point phonons, permittivity and Born charges with their ground state (20 atoms, 45 k-points, further k-points of its own for the field's response): 4 s on one H100 GPU.", "pydefect, finite-size charge corrections, 8 runs: 2 to 3 s each on 4 vCPUs, summing to 19 s.", "Its runs, timed or not, include those on the perfect crystal, and any on an element, but not those behind its hull of competing phases."]}}